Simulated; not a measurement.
{"formula": "CaPtSi", "space_group": "P2_13", "property": "electron–phonon coupling and superconductivity", "method": {"name": "Harmonic phonons and their coupling to the electrons by linear response in r²SCAN, without spin–orbit coupling, and then the isotropic Eliashberg equations, with an assumed μ* of 0.13, the conventional value (arXiv:cond-mat/9604124), which we take at the phonons' root mean square energy", "program": "dft", "known_error": "In our tests on 39 superconductors it gave 0.3 to 5.5 times the measured transition temperature, and typically 1.3 times, on 20 its λ was typically 1.5 times the value inferred from experiment, and a few metals that hardly superconduct, or don't, got transitions of up to 12 K."}, "notes": ["The mesh of phonons stands for a supercell 13 Å wide. The electrons' smearing of 0.4 eV, with which the phonons were calculated, can hide a weak charge-density wave. For the sums over the Fermi surface, the phonons and their coupling were interpolated onto a much denser mesh.", "Spin–orbit coupling is left out, which may matter with Pt.", "A transition temperature of zero means that none was found down to 0.1 K."], "caution": "The crystal's structure or ground state is in some doubt; see the notes after the results.", "structure": {"cell": {"a": 6.345}, "sites": [["Ca", "4a", 0.124, 0.124, 0.124], ["Pt", "4a", 0.8295, 0.8295, 0.8295], ["Si", "4a", 0.4172, 0.4172, 0.4172]], "relaxed_in": "r²SCAN", "starting_structure": "a calculated one from the Materials Project"}, "values": {"electron_phonon_coupling_lambda": 0.2, "lambda_by_the_element_that_moves": {"Ca": 0.04, "Pt": 0.09, "Si": 0.07}, "three_lowest_branches_share_of_lambda_percent": 20, "most_strongly_coupled_share_of_the_zone_that_gives_half_of_lambda_percent": 40, "superconducting_temperature_K": 0.0, "superconducting_temperature_at_other_mu_star_K": {"0.10": 0, "0.16": 0}, "superconducting_temperature_anisotropic_K": 0.0, "sommerfeld_coefficient_with_phonon_enhancement_mJ_per_K2_per_mol_of_formula_units": 1.5, "states_of_both_spins_at_fermi_level_per_eV_per_atom": 0.18, "plasma_energy_eV": 2.9, "root_mean_square_fermi_speed_1e6_m_per_s": 0.62, "coupling_weighted_logarithmic_mean_phonon_energy_meV": 14, "coupling_weighted_root_mean_square_phonon_energy_meV": 23, "lambda_times_mean_square_phonon_energy_meV2": 110, "phonon_energy_below_which_half_of_lambda_lies_meV": 15, "highest_phonon_energy_meV": 52}, "ground_state": {"method": "r²SCAN", "program": "dft", "energy_above_hull_meV_per_atom": 0, "magnetic_order": "none"}, "notes_on_the_results": {"notes": ["With an eighth of the points on the mesh for the Fermi surface, λ comes out within 1%. The full mesh's density of states is within 3% of the converged one. The phonons' own mesh wasn't refined.", "The remaining notes are on the crystal's structure and ground state.", "Only estimates put some other structures of this formula higher, so one may still be lower. They rest partly on a stored DFT result in the DFT code's r²SCAN+rVV10, shifted by a fit to the scale of the DFT code's r²SCAN, and partly on a structure that a learned potential relaxed, and DFT didn't."]}, "run_times": {"this_property": ["r²SCAN single point, 2 runs (12 atoms): 8 s (54 k-points) and 20 s (432 k-points) on 4 vCPUs (AMD EPYC).", "r²SCAN relaxation (12 atoms, 250 k-points, 3 steps): 11 s on 16 vCPUs (AMD EPYC).", "r²SCAN DFPT electron–phonon coupling with its ground state, Boltzmann resistivity and Eliashberg equations (12 atoms, 6×6×6 k-mesh, 2×2×2 q-mesh, 14×14×14 fine k- and q-mesh): 5.7 min on 60 vCPUs (Intel Xeon).", "Together these used 5.8 vCPU-hours."]}}